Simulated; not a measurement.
{"formula": "Sr2AuP", "space_group": "Fm-3m", "property": "refractive index and optical absorption", "method": {"name": "r²SCAN with spin–orbit coupling, by independent particles, with the shift that would give HSE06's gap without the coupling, and without excitons, local fields or phonons", "program": "dft", "known_error": "In our tests it missed 15 measured gaps of compounds of Tl, Pb or Bi by 0.4 eV on average, mostly too low, and eight refractive indices were 4% too high."}, "notes": ["Each transition is smeared by 0.1 eV, which limits how well an onset is placed."], "caution": "Some of these results are doubtful; see the notes after them.", "values": {"refractive_index_at_long_wavelengths": 4.27, "electronic_permittivity": 18.2, "refractive_index_at_589_nm": 3.2, "abbe_number": null, "onset_of_direct_absorption_at_1_per_μm_eV": 0.92, "onset_above_band_gap_eV": 0.08, "onset_of_direct_absorption_at_10_per_μm_eV": 1.21, "direct_absorption_at_589_nm_per_μm": 48, "efficiency_of_an_ideal_solar_cell_0.5_μm_thick_by_direct_absorption_percent": 25.9}, "structure": {"cell": {"a": 7.466}, "sites": [["Sr", "8c", 0.25, 0.25, 0.25], ["Au", "4a", 0, 0, 0], ["P", "4b", 0.5, 0.5, 0.5]], "relaxed_in": "r²SCAN+rVV10", "starting_structure": "a calculated one from the Alexandria database"}, "ground_state": {"method": "r²SCAN+rVV10", "program": "dft", "energy_above_hull_meV_per_atom": 61, "magnetic_order": "none"}, "notes_on_the_results": {"notes": ["Every transition is moved up by 0.07 eV, which without the coupling would make the least direct gap 1.33 eV, as in HSE06. The coupling narrows r²SCAN's least direct gap by 0.42 eV, to 0.84 eV, which the shift makes 0.91 eV. It narrows r²SCAN's band gap by 0.07 eV, and the same change turns the 0.91 eV in HSE06 into 0.84 eV.", "Up to 8 eV, the mean ε₂, smoothed by 0.1 eV, has peaks of 33 at 1.4 eV and 7.4 at 6.6 eV.", "Light of 589 nm lies above the direct gap, so the index there is the real part of a complex one, which we haven't tested and which can change fast with the wavelength. The index doesn't rise from 656 nm to 486, where it is 3.30 and 3.08, so it has no Abbe number.", "Sunlight (AM1.5G) offers 52.6 mA/cm² above the band gap of 0.84 eV, of which a film 500 nm thick on a mirror, with no reflection at its front, absorbs 51.1 by direct transitions. With only the radiative loss of a perfect absorber with that gap, a film's efficiency would be 25.9%.", "Without the coupling, by the same functional and shift, absorption would reach 1 per μm at 1.33 eV, which is 0.42 eV above its band gap of 0.91 eV; at 589 nm the absorption would be 48 per μm and the index 2.88; a film's efficiency would be 19.7%.", "The onsets share the error of HSE06's gap. In our tests on 27 semiconductors to which it gave under 1 eV, HSE06 missed the measured gap by 0.2 eV on average.", "The remaining notes are on the crystal's structure and ground state.", "Another structure of this formula, one from Alexandria in space group P2_1/m, lies 24 meV per atom below the crystal.", "At its size, the gap in r²SCAN+rVV10 is typically 20 to 40% too narrow, by our tests, and can be under half the real one."]}, "run_times": {"this_property": ["r²SCAN single point, 2 runs (4 atoms): 7 s (5×5×5 k-mesh) and 7 s (7×7×7 k-mesh) on 4 vCPUs (Intel Xeon).", "r²SCAN single point with band energies, 2 runs (4 atoms, 6×6×6 k-mesh): 7 s (bands at 11 k-points) and 13 s (bands at 53 k-points) on 4 vCPUs (Intel Xeon).", "HSE06 single point with band energies (4 atoms, 5×5×5 k-mesh, bands at 4 k-points): 7 s on 16 vCPUs (AMD EPYC).", "r²SCAN+SOC single point with band energies (4 atoms, 5×5×5 k-mesh, with a search for the band edges over many further k-points): 7 s on 16 vCPUs (AMD EPYC).", "r²SCAN+SOC single point with independent-particle optics (4 atoms, 7×7×7 k-mesh, 35×35×35 k-mesh for the optics, 104 bands): 2.5 min on 16 vCPUs (Intel Xeon).", "r²SCAN single point with independent-particle optics (4 atoms, 7×7×7 k-mesh, 35×35×35 k-mesh for the optics, 52 bands): 18 s on 16 vCPUs (AMD EPYC).", "r²SCAN single point with independent-particle optics (4 atoms, 7×7×7 k-mesh, 52 bands, k·p interpolation between the k-points): 21 s on 4 vCPUs (Intel Xeon).", "Together these used 53 vCPU-minutes."]}}